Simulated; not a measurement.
{"formula": "CaLa3Se4", "space_group": "Pm-3m", "property": "Bader charges", "method": {"name": "r²SCAN+rVV10, with Bader's analysis of the density", "program": "our DFT code", "known_error": "In our tests on over 100 crystals, our DFT code's and VASP's mean charges of an element differed by 0.01 e in the median, and by about 0.3 e at most, in perchlorates, where our DFT code's match a calculation with all the electrons."}, "notes": ["A Bader charge is not an oxidation state: in a salt it's usually smaller, and in an alloy it also counts how the atoms share the space.", "Our own script averages the atoms' charges, and gives any maximum of the density on a bond between two like atoms of a non-metal or metalloid to those atoms.", "Electrons between the atoms, as in an electride, count as an atom's unless the density has a maximum there."], "structure": {"cell": {"a": 6.049}, "sites": [["Ca", "1a", 0, 0, 0], ["La", "3c", 0, 0.5, 0.5], ["Se", "1b", 0.5, 0.5, 0.5], ["Se", "3d", 0.5, 0, 0]], "relaxed_in": "r²SCAN+rVV10", "starting_structure": "a calculated one from the Alexandria database"}, "values": {"mean_charges_e": {"Ca": 1.45, "La": 1.56, "Se": -1.53}, "mean_basin_volumes_Å3": {"Ca": 14.6, "La": 23.2, "Se": 34.2}}, "ground_state": {"method": "r²SCAN+rVV10", "program": "our DFT code", "energy_above_hull_meV_per_atom": 33, "magnetic_order": "none"}, "run_times": {"this_property": ["Our DFT code, r²SCAN+rVV10 single point with Bader charges (8 atoms, 500 k-points): 18 s on 4 vCPUs (AMD EPYC)."]}}